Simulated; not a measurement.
{"formula": "LiTiP2O7", "space_group": "P2_1", "property": "magnetic ground state among collinear orders", "method": {"name": "r²SCAN+U (U = 1.4 eV on Ti)", "program": "dft", "known_error": "On oxides and halides with a U in our tests, it told rightly whether a magnet has a net moment or is an antiferromagnet in 158 of 184, missed measured ordered moments by 0.3 μB on average, and gave an order to 10 of 11 that really have none. Its competing phases and elements may have used one too. Put on one zero, their energies agreed within 0.13 meV per atom in nine of ten, but about one magnetic run in fifty ended in another state."}, "notes": ["The moments are spins alone, and a site's is that within a sphere whose radius is about 0.4 of its atom's shortest bond.", "A U can give moments to a compound with one d electron that really has none, as it does the metal SrVO₃, and VO₂, whose ions really pair."], "caution": "Some of these results are doubtful; see the notes after them.", "values": {"magnetic_order": "ferromagnetic", "kind_of_order_is_decided_in_this_method": false, "net_moment_μB_per_formula_unit": 1.0, "magnetisation_T": 0.087, "site_moments_μB": {"Ti": 0.71}, "list_of_orders": [{"order": "spins opposed in all of the Ti–Ti pairs at 4.91 Å, all at 5.21 Å and all at 5.73 Å", "energy_meV_per_magnetic_atom": -0.2}, {"order": "spins opposed in none of the Ti–Ti pairs at 4.91 Å, none at 5.21 Å and all at 5.73 Å", "energy_meV_per_magnetic_atom": -0.1}, {"order": "spins opposed in all of the Ti–Ti pairs at 4.91 Å, none at 5.21 Å and all at 5.73 Å", "energy_meV_per_magnetic_atom": -0.1}, {"order": "spins opposed in all of the Ti–Ti pairs at 4.91 Å, half at 5.21 Å and half at 5.73 Å", "energy_meV_per_magnetic_atom": -0.1}, {"order": "parallel spins", "energy_meV_per_magnetic_atom": 0}]}, "structure": {"cell": {"a": 4.912, "b": 8.226, "c": 7.006, "beta": 108.48}, "sites": [["Li", "2a", 0.1714, 0, 0.1648], ["Ti", "2a", 0.2077, 0.3575, 0.2272], ["P", "2a", 0.2183, 0.068, 0.5818], ["P", "2a", 0.4062, 0.6785, 0.0295], ["O", "2a", 0.039, 0.5259, 0.3524], ["O", "2a", 0.1328, 0.1548, 0.3806], ["O", "2a", 0.1995, 0.8211, 0.9898], ["O", "2a", 0.2493, 0.5166, 0.0093], ["O", "2a", 0.3893, 0.182, 0.0946], ["O", "2a", 0.404, 0.2003, 0.7395], ["O", "2a", 0.4012, 0.9201, 0.5808]], "relaxed_in": "r²SCAN+U (U = 1.4 eV on Ti)", "starting_structure": "a calculated one from the Materials Project"}, "ground_state": {"method": "r²SCAN+U", "program": "dft", "energy_above_hull_meV_per_atom": 0}, "notes_on_the_results": {"notes": ["By their coarse meshes of k-points, the list's energies can be several meV off.", "The lowest orders that were compared lie within 1 meV per magnetic atom of each other, so in this method the crystal would order only below about 10 K, if at all, unless other pairs of spins couple more strongly.", "The magnetic order is undecided, since the lowest states are too close to rank with confidence. One of them has opposed spins and no net moment, and the values are for another.", "No state is clearly lower than this one, of those found from 13 collinear starts. The list's distances and energies, per Ti, are from rougher runs with fewer k-points, on the structure relaxed from parallel spins. With the full k-points, and relaxed only where that promised a gain, the best other state lies 0.2 meV per Ti lower. That is so slight that parallel spins are shown by convention. The gap depends on the order: in r²SCAN+U and on the same k-points, another state, with opposed spins and no net moment, has a gap that is 0.12 eV wider. The list leaves out further states, from 0.0 up.", "The electrons with a U may settle in several states, and this is the lowest that a search found in this cell."]}}